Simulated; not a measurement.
{"formula": "CsRb5ZnFeO5", "space_group": "Cm", "property": "effective masses", "method": {"name": "r²SCAN+U without spin–orbit coupling or phonons, as the bare bands' conductivity masses, averaged over each edge's carriers at 300 K", "program": "The DFT code and BoltzTraP2 26.3.1"}, "notes": ["A carrier's mass is the harmonic mean over directions.", "The distance to the next band is the least at one k-point, among the states within 0.1 eV of the edge.", "The masses are averaged over magnetic domains.", "The moments are held in their order, which a real crystal may have lost at 300 K. Another order, even of nearly the same energy, can halve or double a heavy mass.", "Values are capped at 50 mₑ. A heavier mass is only rough, and the interpolation's noise can make it far too light.", "These masses can depend strongly on the U, and with the same U two codes differed by a quarter in one of our tests. Real carriers in such a crystal may hop as small polarons, which are left out.", "The remaining notes are on the crystal's structure and ground state.", "In our tests on oxides, the gap in r²SCAN with a U missed measured ones by 0.5 eV on average, and was about as often too wide as too narrow.", "r²SCAN+U can choose the wrong magnetic order, or give one to a crystal that really has none."], "caution": "Some of these results are doubtful; see the notes after them.", "values": {"electron_mass_mₑ": 0.47, "electron_masses_by_direction_mₑ": {"along b": 0.43, "at 10° from [101]": 0.44, "at 8° from [10−1]": 0.56}, "electron_density_of_states_mass_mₑ": 0.47, "effective_density_of_conduction_states_at_300_K_per_cm3": 8e+18, "distance_to_the_next_conduction_band_of_its_spin_eV": 0.8, "hole_mass_mₑ": "over 50", "hole_masses_by_direction_mₑ": {"along b": 48, "at 19° from the normal to the ab plane": "over 50", "at 19° from a": "over 50"}, "hole_density_of_states_mass_mₑ": 18, "effective_density_of_valence_states_at_300_K_per_cm3": 2e+21, "distance_to_the_next_valence_band_of_its_spin_eV": 0.03}, "structure": {"cell": {"a": 7.145, "b": 11.93, "c": 6.926, "beta": 93.06}, "sites": [["Cs", "2a", 0, 0, 0], ["Rb", "2a", 0.3034, 0, 0.6193], ["Rb", "4b", 0.1547, 0.286, 0.7945], ["Rb", "4b", 0.1665, 0.2632, 0.3041], ["Zn", "2a", 0.8514, 0, 0.4988], ["Fe", "2a", 0.4541, 0, 0.1286], ["O", "2a", 0.6093, 0, 0.3615], ["O", "4b", 0.3627, 0.1351, 0.0242], ["O", "4b", 0.4602, 0.3624, 0.5676]], "relaxed_in": "r²SCAN+U (U = 2.5 eV on Fe)", "starting_structure": "a calculated one from the Open Quantum Materials Database"}, "ground_state": {"method": "r²SCAN+U", "program": "dft", "energy_above_hull_meV_per_atom": 0, "magnetic_order": "antiferromagnetic"}, "notes_on_the_results": {"notes": ["Holes: 47.8 mₑ along b, 90 at 19° from the normal to the ab plane and 140 at 19° from a, with a harmonic mean of 76. Their density-of-states mass, with all bands and valleys, is 18.3 mₑ. At the edge's own wavevector, the next band of its spin lies 0.10 eV lower. Among the states within 0.1 eV of the edge, that vertical distance falls to about 0.03 eV.", "HSE06 puts a band edge in another valley, so the masses may differ from these.", "The magnetic cell is twice as large as the crystal's primitive cell. That folds the bands, so the next band can be the same one, brought from another wavevector."], "on_the_method": {"known_error": "We have no test on magnets or on bands as narrow as its holes', whose masses depend strongly on the functional and the U, and whose real carriers often hop as small polarons."}}, "run_times": {"this_property": ["r²SCAN+U single point with band energies, 6 runs (26 atoms, 80 k-points, spin-polarised): from 41 s (bands at 1 k-point) to 4.5 min (bands at 256 k-points) on 16 vCPUs, summing to 19 min.", "BoltzTraP2, band interpolation and Boltzmann transport (26 atoms, 8 bands, 403 irreducible k-points): 4 s on 4 vCPUs (Intel Xeon).", "Together these used 5.0 vCPU-hours."]}}